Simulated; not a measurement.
{"material": "amorphous Nb₀.₈Sn₀.₂O₂.₄ on GaN", "family": "amorphous insulators on GaN and silicon carbide", "design": {"channel": "GaN", "host": "Nb", "guest": "Sn", "share": 0.2, "nitrogen": 0}, "what": "one periodic stack of amorphous Nb₀.₈Sn₀.₂O₂.₄ and GaN(0001), with two interfaces", "formula": "Ga120Nb24Sn6H18N120O81", "method": "Quenched from the melt with the learned potential PET-MAD, and partly relaxed in r²SCAN with the channel's inner planes held. The barriers use this stack's line-up, HSE06 edges for the channel, and dielectric-dependent PBE0 edges for the vibrating glass. The channel is two mirrored halves, whose backs are capped with hydrogen and face each other across a gap.", "check_against_measurements": {"summary": "Barriers for holes were compared with 18 photoemission values from three groups, mostly of simple oxides on GaN. A change of insulator within one group's values was 0.63 eV off, against 1.03 eV for predicting no change, but among the metal oxides alone it was hardly better than predicting no change. Barriers for electrons failed the same check (1.6 eV off, no better than no change), and oxynitrides, the interface's own dipole and the other properties are unchecked.", "properties": {"barrier for holes": {"bar": "missed, with an error in a change of 0.63 eV, where 0.5 was allowed and predicting no change gives 1.03", "least_change_taken_as_resolved": "0.65 eV"}}, "failed": {"barrier for electrons": "an error in a change of 1.63 eV, against a bar of 0.50 and 1.60 for predicting no change"}}, "known_limit": "Against 12 measured cases on GaN and SiC, ten of this method's conduction edges were within about 0.8 eV, as often high as low. MgO's was about 3 eV too low, and that of an oxide of Al and Ti 1.5 eV too high. So a change in the barrier for electrons between insulators was no better than predicting none.", "caveats": ["By our own rule, a cell is partly crystallised if its cations' strongest Bragg peak is over half a perfect crystal's. Glassy ones have 0.15 to 0.4 of it, and some lie between.", "The hybrid's gaps of these glasses can miss those of real films by about 2 eV either way. Silica's is 9.9 eV against a measured 8.9 (Afanas'ev and Stesmans, 2000), and MgO's barriers on GaN are 2.3 eV for holes and 0.1 for electrons, against a measured 1.2 and 2.8 (Supardan and colleagues, 2019)."], "quench_ps": 13.8, "partly_crystallised": false, "strongest_bragg_peak_of_the_cations": 0.453, "barriers_ev": {"electrons": 0.614, "holes": 1.516}, "r2scan_gap_at_one_k_point_ev": 0.028, "largest_force_left_ev_angstrom": 0.667, "structure_from_learned_potential": {"lattice_angstrom": [[9.567, 5.524, 0.0], [-9.567, 5.524, 0.0], [0.0, 0.0, 48.878]], "sites_fractional": [["Ga", 0.0021, 0.4994, 0.5767], ["Ga", 0.1677, 0.8316, 0.5738], ["Ga", 0.0006, 0.9998, 0.5749], ["Ga", 0.1669, 0.3307, 0.5747], ["Ga", 0.3325, 0.665, 0.5761], ["Ga", 0.3316, 0.1646, 0.5741], ["Ga", 0.5011, 0.4963, 0.5721], ["Ga", 0.6663, 0.8321, 0.5731], ["Ga", 0.4977, 0.9982, 0.5746], ["Ga", 0.6624, 0.3304, 0.5738], ["Ga", 0.8324, 0.6631, 0.5732], ["Ga", 0.8302, 0.164, 0.5751], ["N", 0.1664, 0.6644, 0.5608], ["N", 0.3325, 0.999, 0.5605], ["N", 0.1658, 0.1645, 0.5603], ["N", 0.3337, 0.4986, 0.5614], ["N", 0.4991, 0.8319, 0.5614], ["N", 0.4968, 0.3283, 0.5595], ["N", 0.6668, 0.6658, 0.5596], ["N", 0.8336, 0.9983, 0.5611], ["N", 0.6645, 0.1643, 0.5605], ["N", 0.8331, 0.4962, 0.5615], ["N", 0.9998, 0.832, 0.5614], ["N", 0.9995, 0.3314, 0.5619], ["Ga", 0.1666, 0.6659, 0.5216], ["Ga", 0.3335, 0.0002, 0.5212], ["Ga", 0.1668, 0.1666, 0.5212], ["Ga", 0.333, 0.5, 0.5215], ["Ga", 0.4992, 0.833, 0.5216], ["Ga", 0.4995, 0.3321, 0.5206], ["Ga", 0.6668, 0.6667, 0.5206], ["Ga", 0.8338, 0.0002, 0.5214], ["Ga", 0.6663, 0.1661, 0.5213], ["Ga", 0.8338, 0.499, 0.5216], ["Ga", 0.0005, 0.8337, 0.5214], ["Ga", 0.9999, 0.3333, 0.522], ["N", 0.0, 0.5, 0.5078], ["N", 0.1667, 0.8333, 0.5078], ["N", 0.0, 0.0, 0.5078], ["N", 0.1667, 0.3333, 0.5078], ["N", 0.3333, 0.6667, 0.5078], ["N", 0.3333, 0.1667, 0.5078], ["N", 0.5, 0.5, 0.5078], ["N", 0.6667, 0.8333, 0.5078], ["N", 0.5, 0.0, 0.5078], ["N", 0.6667, 0.3333, 0.5078], ["N", 0.8333, 0.6667, 0.5078], ["N", 0.8333, 0.1667, 0.5078], ["Ga", 0.0, 0.5, 0.4678], ["Ga", 0.1667, 0.8333, 0.4678], ["Ga", 0.0, 0.0, 0.4678], ["Ga", 0.1667, 0.3333, 0.4678], ["Ga", 0.3333, 0.6667, 0.4678], ["Ga", 0.3333, 0.1667, 0.4678], ["Ga", 0.5, 0.5, 0.4678], ["Ga", 0.6667, 0.8333, 0.4678], ["Ga", 0.5, 0.0, 0.4678], ["Ga", 0.6667, 0.3333, 0.4678], ["Ga", 0.8333, 0.6667, 0.4678], ["Ga", 0.8333, 0.1667, 0.4678], ["N", 0.1667, 0.6667, 0.4547], ["N", 0.3333, 1.0, 0.4547], ["N", 0.1667, 0.1667, 0.4547], ["N", 0.3333, 0.5, 0.4547], ["N", 0.5, 0.8333, 0.4547], ["N", 0.5, 0.3333, 0.4547], ["N", 0.6667, 0.6667, 0.4547], ["N", 0.8333, 1.0, 0.4547], ["N", 0.6667, 0.1667, 0.4547], ["N", 0.8333, 0.5, 0.4547], ["N", 0.0, 0.8333, 0.4547], ["N", 1.0, 0.3333, 0.4547], ["Ga", 0.1667, 0.6667, 0.4146], ["Ga", 0.3333, 1.0, 0.4146], ["Ga", 0.1667, 0.1667, 0.4146], ["Ga", 0.3333, 0.5, 0.4146], ["Ga", 0.5, 0.8333, 0.4146], ["Ga", 0.5, 0.3333, 0.4146], ["Ga", 0.6667, 0.6667, 0.4146], ["Ga", 0.8333, 1.0, 0.4146], ["Ga", 0.6667, 0.1667, 0.4146], ["Ga", 0.8333, 0.5, 0.4146], ["Ga", 0.0, 0.8333, 0.4146], ["Ga", 1.0, 0.3333, 0.4146], ["N", 0.0, 0.5, 0.4015], ["N", 0.1667, 0.8333, 0.4015], ["N", 0.0, 0.0, 0.4015], ["N", 0.1667, 0.3333, 0.4015], ["N", 0.3333, 0.6667, 0.4015], ["N", 0.3333, 0.1667, 0.4015], ["N", 0.5, 0.5, 0.4015], ["N", 0.6667, 0.8333, 0.4015], ["N", 0.5, 0.0, 0.4015], ["N", 0.6667, 0.3333, 0.4015], ["N", 0.8333, 0.6667, 0.4015], ["N", 0.8333, 0.1667, 0.4015], ["Ga", 0.0, 0.5, 0.3615], ["Ga", 0.1667, 0.8333, 0.3615], ["Ga", 0.0, 0.0, 0.3615], ["Ga", 0.1667, 0.3333, 0.3615], ["Ga", 0.3333, 0.6667, 0.3615], ["Ga", 0.3333, 0.1667, 0.3615], ["Ga", 0.5, 0.5, 0.3615], ["Ga", 0.6667, 0.8333, 0.3615], ["Ga", 0.5, 0.0, 0.3615], ["Ga", 0.6667, 0.3333, 0.3615], ["Ga", 0.8333, 0.6667, 0.3615], ["Ga", 0.8333, 0.1667, 0.3615], ["N", 0.1667, 0.6667, 0.3484], ["N", 0.3333, 1.0, 0.3484], ["N", 0.1667, 0.1667, 0.3484], ["N", 0.3333, 0.5, 0.3484], ["N", 0.5, 0.8333, 0.3484], ["N", 0.5, 0.3333, 0.3484], ["N", 0.6667, 0.6667, 0.3484], ["N", 0.8333, 1.0, 0.3484], ["N", 0.6667, 0.1667, 0.3484], ["N", 0.8333, 0.5, 0.3484], ["N", 0.0, 0.8333, 0.3484], ["N", 1.0, 0.3333, 0.3484], ["H", 0.3333, 1.0, 0.3275], ["H", 0.1667, 0.1667, 0.3275], ["H", 0.3333, 0.5, 0.3275], ["H", 0.5, 0.8333, 0.3275], ["H", 0.6667, 0.6667, 0.3275], ["H", 0.6667, 0.1667, 0.3275], ["H", 0.8333, 0.5, 0.3275], ["H", 0.0, 0.8333, 0.3275], ["H", 1.0, 0.3333, 0.3275], ["Ga", 0.9972, 0.5026, 0.9977], ["Ga", 0.1642, 0.8346, 0.9985], ["Ga", 0.0004, 0.0041, 0.9989], ["Ga", 0.1627, 0.339, 0.0019], ["Ga", 0.3322, 0.667, 0.9987], ["Ga", 0.3353, 0.1703, 0.9995], ["Ga", 0.4945, 0.5001, 0.9995], ["Ga", 0.6644, 0.8325, 0.9996], ["Ga", 0.4988, 0.9991, 0.9998], ["Ga", 0.666, 0.3319, 0.9996], ["Ga", 0.83, 0.6679, 0.0012], ["Ga", 0.8292, 0.1653, 0.0008], ["N", 0.1653, 0.668, 0.012], ["N", 0.3309, 0.0002, 0.0122], ["N", 0.168, 0.1717, 0.0126], ["N", 0.3322, 0.5032, 0.0144], ["N", 0.4981, 0.8332, 0.0135], ["N", 0.5009, 0.3364, 0.0128], ["N", 0.6617, 0.6653, 0.0131], ["N", 0.8325, 0.9989, 0.0129], ["N", 0.6623, 0.1648, 0.0141], ["N", 0.8303, 0.5001, 0.0131], ["N", 0.9997, 0.838, 0.0131], ["N", 0.9926, 0.335, 0.0134], ["Ga", 0.1667, 0.6666, 0.052], ["Ga", 0.3331, 0.9996, 0.0524], ["Ga", 0.1671, 0.1673, 0.0527], ["Ga", 0.334, 0.5014, 0.0533], ["Ga", 0.4996, 0.8331, 0.0527], ["Ga", 0.5006, 0.3341, 0.0526], ["Ga", 0.6656, 0.6663, 0.0528], ["Ga", 0.8333, 0.9995, 0.0527], ["Ga", 0.6658, 0.1663, 0.0532], ["Ga", 0.8332, 0.4995, 0.0526], ["Ga", 0.0006, 0.8345, 0.0527], ["Ga", 0.9986, 0.3342, 0.053], ["N", 0.0, 0.5, 0.0662], ["N", 0.1667, 0.8333, 0.0662], ["N", 0.0, 0.0, 0.0662], ["N", 0.1667, 0.3333, 0.0662], ["N", 0.3333, 0.6667, 0.0662], ["N", 0.3333, 0.1667, 0.0662], ["N", 0.5, 0.5, 0.0662], ["N", 0.6667, 0.8333, 0.0662], ["N", 0.5, 0.0, 0.0662], ["N", 0.6667, 0.3333, 0.0662], ["N", 0.8333, 0.6667, 0.0662], ["N", 0.8333, 0.1667, 0.0662], ["Ga", 0.0, 0.5, 0.1063], ["Ga", 0.1667, 0.8333, 0.1063], ["Ga", 0.0, 0.0, 0.1063], ["Ga", 0.1667, 0.3333, 0.1063], ["Ga", 0.3333, 0.6667, 0.1063], ["Ga", 0.3333, 0.1667, 0.1063], ["Ga", 0.5, 0.5, 0.1063], ["Ga", 0.6667, 0.8333, 0.1063], ["Ga", 0.5, 0.0, 0.1063], ["Ga", 0.6667, 0.3333, 0.1063], ["Ga", 0.8333, 0.6667, 0.1063], ["Ga", 0.8333, 0.1667, 0.1063], ["N", 0.1667, 0.6667, 0.1194], ["N", 0.3333, 1.0, 0.1194], ["N", 0.1667, 0.1667, 0.1194], ["N", 0.3333, 0.5, 0.1194], ["N", 0.5, 0.8333, 0.1194], ["N", 0.5, 0.3333, 0.1194], ["N", 0.6667, 0.6667, 0.1194], ["N", 0.8333, 1.0, 0.1194], ["N", 0.6667, 0.1667, 0.1194], ["N", 0.8333, 0.5, 0.1194], ["N", 0.0, 0.8333, 0.1194], ["N", 1.0, 0.3333, 0.1194], ["Ga", 0.1667, 0.6667, 0.1594], ["Ga", 0.3333, 1.0, 0.1594], ["Ga", 0.1667, 0.1667, 0.1594], ["Ga", 0.3333, 0.5, 0.1594], ["Ga", 0.5, 0.8333, 0.1594], ["Ga", 0.5, 0.3333, 0.1594], ["Ga", 0.6667, 0.6667, 0.1594], ["Ga", 0.8333, 1.0, 0.1594], ["Ga", 0.6667, 0.1667, 0.1594], ["Ga", 0.8333, 0.5, 0.1594], ["Ga", 0.0, 0.8333, 0.1594], ["Ga", 1.0, 0.3333, 0.1594], ["N", 0.0, 0.5, 0.1725], ["N", 0.1667, 0.8333, 0.1725], ["N", 0.0, 0.0, 0.1725], ["N", 0.1667, 0.3333, 0.1725], ["N", 0.3333, 0.6667, 0.1725], ["N", 0.3333, 0.1667, 0.1725], ["N", 0.5, 0.5, 0.1725], ["N", 0.6667, 0.8333, 0.1725], ["N", 0.5, 0.0, 0.1725], ["N", 0.6667, 0.3333, 0.1725], ["N", 0.8333, 0.6667, 0.1725], ["N", 0.8333, 0.1667, 0.1725], ["Ga", 0.0, 0.5, 0.2125], ["Ga", 0.1667, 0.8333, 0.2125], ["Ga", 0.0, 0.0, 0.2125], ["Ga", 0.1667, 0.3333, 0.2125], ["Ga", 0.3333, 0.6667, 0.2125], ["Ga", 0.3333, 0.1667, 0.2125], ["Ga", 0.5, 0.5, 0.2125], ["Ga", 0.6667, 0.8333, 0.2125], ["Ga", 0.5, 0.0, 0.2125], ["Ga", 0.6667, 0.3333, 0.2125], ["Ga", 0.8333, 0.6667, 0.2125], ["Ga", 0.8333, 0.1667, 0.2125], ["N", 0.1667, 0.6667, 0.2256], ["N", 0.3333, 1.0, 0.2256], ["N", 0.1667, 0.1667, 0.2256], ["N", 0.3333, 0.5, 0.2256], ["N", 0.5, 0.8333, 0.2256], ["N", 0.5, 0.3333, 0.2256], ["N", 0.6667, 0.6667, 0.2256], ["N", 0.8333, 1.0, 0.2256], ["N", 0.6667, 0.1667, 0.2256], ["N", 0.8333, 0.5, 0.2256], ["N", 0.0, 0.8333, 0.2256], ["N", 1.0, 0.3333, 0.2256], ["H", 0.3333, 1.0, 0.2465], ["H", 0.1667, 0.1667, 0.2465], ["H", 0.3333, 0.5, 0.2465], ["H", 0.5, 0.8333, 0.2465], ["H", 0.6667, 0.6667, 0.2465], ["H", 0.6667, 0.1667, 0.2465], ["H", 0.8333, 0.5, 0.2465], ["H", 0.0, 0.8333, 0.2465], ["H", 1.0, 0.3333, 0.2465], ["O", 0.5137, 0.9893, 0.962], ["O", 0.7516, 0.5898, 0.9133], ["O", 0.225, 0.5571, 0.7635], ["Nb", 0.9503, 0.7472, 0.6808], ["Sn", 0.6584, 0.1608, 0.6315], ["Sn", 0.1756, 0.6557, 0.6341], ["O", 0.1668, 0.0007, 0.6544], ["O", 0.3038, 0.2819, 0.853], ["Nb", 0.3893, 0.2177, 0.9259], ["Nb", 0.2215, 0.7458, 0.7668], ["Sn", 0.7534, 0.3718, 0.6892], ["O", 0.184, 0.3599, 0.7173], ["O", 0.3594, 0.1755, 0.9624], ["O", 0.9357, 0.3961, 0.7049], ["O", 0.2178, 0.5325, 0.6654], ["O", 0.0296, 0.8441, 0.7141], ["O", 0.36, 0.8104, 0.9117], ["O", 0.8178, 0.6644, 0.6106], ["O", 0.4659, 0.404, 0.9079], ["Nb", 0.3952, 0.6855, 0.8297], ["Nb", 0.3171, 0.5055, 0.7391], ["O", 0.9904, 0.6204, 0.9065], ["O", 0.3272, 0.655, 0.6128], ["Nb", 0.6889, 0.6821, 0.6314], ["Nb", 0.685, 0.8857, 0.8512], ["Nb", 0.1422, 0.1636, 0.636], ["O", 0.7641, 0.2323, 0.6657], ["O", 0.3539, 0.6784, 0.9613], ["O", 0.5203, 0.5382, 0.702], ["O", 0.0223, 0.0508, 0.9622], ["O", 0.6467, 0.8254, 0.9622], ["O", 0.7958, 0.5694, 0.7611], ["Nb", 0.9772, 0.6944, 0.9432], ["Sn", 0.0663, 0.3587, 0.6853], ["Nb", 0.5176, 0.8357, 0.9395], ["O", 0.3272, 0.2892, 0.6557], ["O", 0.8293, 0.582, 0.6977], ["O", 0.6669, 0.5216, 0.8655], ["Nb", 0.4276, 0.6166, 0.6766], ["O", 0.4469, 0.4797, 0.9627], ["Nb", 0.1081, 0.7223, 0.8301], ["O", 0.2945, 0.7614, 0.8067], ["O", 0.964, 0.1244, 0.9015], ["O", 0.5447, 0.4849, 0.608], ["O", 0.0392, 0.6324, 0.7457], ["O", 0.5783, 0.7605, 0.8186], ["O", 0.3275, 0.165, 0.6121], ["O", 0.6407, 0.9914, 0.919], ["O", 0.213, 0.6746, 0.8564], ["O", 0.6652, 0.2981, 0.963], ["O", 0.1982, 0.5074, 0.9106], ["Nb", 0.9479, 0.759, 0.7495], ["O", 0.3079, 0.8356, 0.6568], ["O", 0.8275, 0.2728, 0.9139], ["O", 0.4792, 0.1514, 0.6521], ["O", 0.6317, 0.3042, 0.6108], ["O", 0.8522, 0.9309, 0.832], ["O", 0.0413, 0.1998, 0.6636], ["O", 0.9738, 0.867, 0.9202], ["Nb", 0.6824, 0.1677, 0.9404], ["O", 0.2243, 0.2785, 0.9304], ["O", 0.9145, 0.8743, 0.774], ["O", 0.4726, 0.4924, 0.7543], ["O", 0.0545, 0.3164, 0.8582], ["O", 0.8086, 0.157, 0.9639], ["Nb", 0.055, 0.0528, 0.9252], ["O", 0.0133, 0.5118, 0.6135], ["O", 0.4758, 0.6559, 0.9152], ["O", 0.7633, 0.7251, 0.7307], ["Sn", 0.0081, 0.9672, 0.8078], ["O", 0.8028, 0.1447, 0.6114], ["O", 0.1308, 0.856, 0.7696], ["O", 0.3592, 0.8476, 0.7462], ["O", 0.8342, 0.6881, 0.9642], ["O", 0.2295, 0.0719, 0.9101], ["Nb", 0.4938, 0.3423, 0.6376], ["O", 0.126, 0.8978, 0.8245], ["O", 0.82, 0.7774, 0.6606], ["O", 0.9809, 0.549, 0.9621], ["O", 0.4916, 0.8437, 0.8566], ["O", 0.529, 0.1817, 0.9169], ["O", 0.1579, 0.4083, 0.9677], ["O", 0.6491, 0.4193, 0.6602], ["O", 0.0363, 0.6776, 0.66], ["Nb", 0.6018, 0.5788, 0.8954], ["O", 0.7589, 0.0827, 0.8616], ["O", 0.8532, 0.3859, 0.8685], ["O", 0.5373, 0.7876, 0.6685], ["O", 0.487, 0.0048, 0.6121], ["Nb", 0.3132, 0.9827, 0.6392], ["O", 0.6607, 0.8013, 0.6106], ["O", 0.1083, 0.1723, 0.8086], ["Nb", 0.8473, 0.5397, 0.8803], ["Nb", 0.3133, 0.6606, 0.8901], ["O", 0.6373, 0.3664, 0.7213], ["O", 0.1359, 0.8321, 0.9611], ["Nb", 0.1959, 0.3202, 0.8346], ["O", 0.3716, 0.6453, 0.7146], ["O", 0.1748, 0.3054, 0.6115], ["O", 0.0189, 0.022, 0.612], ["O", 0.9522, 0.6709, 0.8533], ["O", 0.3929, 0.5835, 0.8634], ["O", 0.2951, 0.4966, 0.8152], ["O", 0.1933, 0.8366, 0.6108], ["Nb", 0.8938, 0.2277, 0.8821], ["Nb", 0.6323, 0.5355, 0.7303], ["O", 0.514, 0.5513, 0.6509], ["Sn", 0.8963, 0.4532, 0.7675], ["Nb", 0.2961, 0.4642, 0.9419], ["O", 0.6907, 0.779, 0.8784], ["O", 0.0175, 0.6008, 0.8025]]}, "structure_after_r2scan": {"lattice_angstrom": [[9.567, 5.524, 0.0], [-9.567, 5.524, 0.0], [0.0, 0.0, 48.878]], "sites_fractional": [["Ga", 0.0015, 0.5018, 0.5749], ["Ga", 0.1703, 0.8357, 0.5739], ["Ga", 0.0031, 0.005, 0.5761], ["Ga", 0.1686, 0.3353, 0.5737], ["Ga", 0.3348, 0.6696, 0.5752], ["Ga", 0.3329, 0.1664, 0.5745], ["Ga", 0.5015, 0.5004, 0.5734], ["Ga", 0.6701, 0.8356, 0.573], ["Ga", 0.5009, 0.0018, 0.5747], ["Ga", 0.665, 0.3338, 0.5734], ["Ga", 0.8319, 0.6643, 0.5742], ["Ga", 0.8325, 0.1674, 0.5751], ["N", 0.1678, 0.6685, 0.5606], ["N", 0.335, 0.002, 0.5607], ["N", 0.1682, 0.1679, 0.5608], ["N", 0.3354, 0.5028, 0.5613], ["N", 0.5026, 0.836, 0.5614], ["N", 0.4979, 0.3325, 0.5604], ["N", 0.6666, 0.6666, 0.5601], ["N", 0.8374, 0.0029, 0.5613], ["N", 0.6664, 0.1674, 0.5606], ["N", 0.8332, 0.4992, 0.561], ["N", 0.0003, 0.8352, 0.5626], ["N", 0.0008, 0.3338, 0.5615], ["Ga", 0.1668, 0.6668, 0.5212], ["Ga", 0.3339, 0.0005, 0.5211], ["Ga", 0.1668, 0.1666, 0.5212], ["Ga", 0.3336, 0.5006, 0.5213], ["Ga", 0.5, 0.8337, 0.5214], ["Ga", 0.4993, 0.3328, 0.5209], ["Ga", 0.6666, 0.6664, 0.5208], ["Ga", 0.8345, 0.0009, 0.5214], ["Ga", 0.6666, 0.1664, 0.5212], ["Ga", 0.8335, 0.4998, 0.5212], ["Ga", 0.0001, 0.834, 0.5219], ["Ga", 0.9998, 0.3333, 0.5215], ["N", 0.0, 0.5, 0.5078], ["N", 0.1667, 0.8333, 0.5078], ["N", 0.0, 0.0, 0.5078], ["N", 0.1667, 0.3333, 0.5078], ["N", 0.3333, 0.6667, 0.5078], ["N", 0.3333, 0.1667, 0.5078], ["N", 0.5, 0.5, 0.5078], ["N", 0.6667, 0.8333, 0.5078], ["N", 0.5, 0.0, 0.5078], ["N", 0.6667, 0.3333, 0.5078], ["N", 0.8333, 0.6667, 0.5078], ["N", 0.8333, 0.1667, 0.5078], ["Ga", 0.0, 0.5, 0.4678], ["Ga", 0.1667, 0.8333, 0.4678], ["Ga", 0.0, 0.0, 0.4678], ["Ga", 0.1667, 0.3333, 0.4678], ["Ga", 0.3333, 0.6667, 0.4678], ["Ga", 0.3333, 0.1667, 0.4678], ["Ga", 0.5, 0.5, 0.4678], ["Ga", 0.6667, 0.8333, 0.4678], ["Ga", 0.5, 0.0, 0.4678], ["Ga", 0.6667, 0.3333, 0.4678], ["Ga", 0.8333, 0.6667, 0.4678], ["Ga", 0.8333, 0.1667, 0.4678], ["N", 0.1667, 0.6667, 0.4547], ["N", 0.3333, 1.0, 0.4547], ["N", 0.1667, 0.1667, 0.4547], ["N", 0.3333, 0.5, 0.4547], ["N", 0.5, 0.8333, 0.4547], ["N", 0.5, 0.3333, 0.4547], ["N", 0.6667, 0.6667, 0.4547], ["N", 0.8333, 1.0, 0.4547], ["N", 0.6667, 0.1667, 0.4547], ["N", 0.8333, 0.5, 0.4547], ["N", 0.0, 0.8333, 0.4547], ["N", 1.0, 0.3333, 0.4547], ["Ga", 0.1667, 0.6667, 0.4146], ["Ga", 0.3333, 1.0, 0.4146], ["Ga", 0.1667, 0.1667, 0.4146], ["Ga", 0.3333, 0.5, 0.4146], ["Ga", 0.5, 0.8333, 0.4146], ["Ga", 0.5, 0.3333, 0.4146], ["Ga", 0.6667, 0.6667, 0.4146], ["Ga", 0.8333, 1.0, 0.4146], ["Ga", 0.6667, 0.1667, 0.4146], ["Ga", 0.8333, 0.5, 0.4146], ["Ga", 0.0, 0.8333, 0.4146], ["Ga", 1.0, 0.3333, 0.4146], ["N", 0.0, 0.5, 0.4015], ["N", 0.1667, 0.8333, 0.4015], ["N", 0.0, 0.0, 0.4015], ["N", 0.1667, 0.3333, 0.4015], ["N", 0.3333, 0.6667, 0.4015], ["N", 0.3333, 0.1667, 0.4015], ["N", 0.5, 0.5, 0.4015], ["N", 0.6667, 0.8333, 0.4015], ["N", 0.5, 0.0, 0.4015], ["N", 0.6667, 0.3333, 0.4015], ["N", 0.8333, 0.6667, 0.4015], ["N", 0.8333, 0.1667, 0.4015], ["Ga", 0.0, 0.5, 0.3615], ["Ga", 0.1667, 0.8333, 0.3615], ["Ga", 0.0, 0.0, 0.3615], ["Ga", 0.1667, 0.3333, 0.3615], ["Ga", 0.3333, 0.6667, 0.3615], ["Ga", 0.3333, 0.1667, 0.3615], ["Ga", 0.5, 0.5, 0.3615], ["Ga", 0.6667, 0.8333, 0.3615], ["Ga", 0.5, 0.0, 0.3615], ["Ga", 0.6667, 0.3333, 0.3615], ["Ga", 0.8333, 0.6667, 0.3615], ["Ga", 0.8333, 0.1667, 0.3615], ["N", 0.1667, 0.6667, 0.3484], ["N", 0.3333, 1.0, 0.3484], ["N", 0.1667, 0.1667, 0.3484], ["N", 0.3333, 0.5, 0.3484], ["N", 0.5, 0.8333, 0.3484], ["N", 0.5, 0.3333, 0.3484], ["N", 0.6667, 0.6667, 0.3484], ["N", 0.8333, 1.0, 0.3484], ["N", 0.6667, 0.1667, 0.3484], ["N", 0.8333, 0.5, 0.3484], ["N", 0.0, 0.8333, 0.3484], ["N", 1.0, 0.3333, 0.3484], ["H", 0.3333, 1.0, 0.3275], ["H", 0.1667, 0.1667, 0.3275], ["H", 0.3333, 0.5, 0.3275], ["H", 0.5, 0.8333, 0.3275], ["H", 0.6667, 0.6667, 0.3275], ["H", 0.6667, 0.1667, 0.3275], ["H", 0.8333, 0.5, 0.3275], ["H", 0.0, 0.8333, 0.3275], ["H", 1.0, 0.3333, 0.3275], ["Ga", 0.999, 0.4994, 0.9981], ["Ga", 0.1641, 0.8305, 0.9979], ["Ga", 0.0015, 0.0013, 0.9989], ["Ga", 0.1646, 0.3377, 0.0018], ["Ga", 0.3354, 0.6664, 0.9982], ["Ga", 0.3371, 0.1675, 0.9991], ["Ga", 0.4959, 0.4982, 0.9991], ["Ga", 0.6671, 0.8321, 1.0], ["Ga", 0.5005, 0.9969, 0.9986], ["Ga", 0.6682, 0.3302, 0.9993], ["Ga", 0.8311, 0.6647, 0.0003], ["Ga", 0.831, 0.1641, 0.0014], ["N", 0.1675, 0.6654, 0.012], ["N", 0.3314, 0.9965, 0.0118], ["N", 0.1694, 0.1695, 0.0122], ["N", 0.3337, 0.5019, 0.0143], ["N", 0.5, 0.8319, 0.0133], ["N", 0.5022, 0.3339, 0.0127], ["N", 0.6635, 0.6631, 0.0128], ["N", 0.8347, 0.9976, 0.0133], ["N", 0.6623, 0.1617, 0.0142], ["N", 0.8317, 0.4977, 0.0132], ["N", 0.9994, 0.8339, 0.0128], ["N", 0.995, 0.3333, 0.0137], ["Ga", 0.1671, 0.6664, 0.0521], ["Ga", 0.3331, 0.9989, 0.0521], ["Ga", 0.1672, 0.1669, 0.0525], ["Ga", 0.334, 0.5012, 0.0533], ["Ga", 0.4996, 0.8331, 0.0527], ["Ga", 0.5006, 0.3337, 0.0526], ["Ga", 0.6659, 0.6659, 0.0527], ["Ga", 0.8334, 0.9992, 0.053], ["Ga", 0.6653, 0.1658, 0.0533], ["Ga", 0.8331, 0.4994, 0.0527], ["Ga", 0.0002, 0.8335, 0.0526], ["Ga", 0.999, 0.334, 0.0532], ["N", 0.0, 0.5, 0.0662], ["N", 0.1667, 0.8333, 0.0662], ["N", 0.0, 0.0, 0.0662], ["N", 0.1667, 0.3333, 0.0662], ["N", 0.3333, 0.6667, 0.0662], ["N", 0.3333, 0.1667, 0.0662], ["N", 0.5, 0.5, 0.0662], ["N", 0.6667, 0.8333, 0.0662], ["N", 0.5, 0.0, 0.0662], ["N", 0.6667, 0.3333, 0.0662], ["N", 0.8333, 0.6667, 0.0662], ["N", 0.8333, 0.1667, 0.0662], ["Ga", 0.0, 0.5, 0.1063], ["Ga", 0.1667, 0.8333, 0.1063], ["Ga", 0.0, 0.0, 0.1063], ["Ga", 0.1667, 0.3333, 0.1063], ["Ga", 0.3333, 0.6667, 0.1063], ["Ga", 0.3333, 0.1667, 0.1063], ["Ga", 0.5, 0.5, 0.1063], ["Ga", 0.6667, 0.8333, 0.1063], ["Ga", 0.5, 0.0, 0.1063], ["Ga", 0.6667, 0.3333, 0.1063], ["Ga", 0.8333, 0.6667, 0.1063], ["Ga", 0.8333, 0.1667, 0.1063], ["N", 0.1667, 0.6667, 0.1194], ["N", 0.3333, 1.0, 0.1194], ["N", 0.1667, 0.1667, 0.1194], ["N", 0.3333, 0.5, 0.1194], ["N", 0.5, 0.8333, 0.1194], ["N", 0.5, 0.3333, 0.1194], ["N", 0.6667, 0.6667, 0.1194], ["N", 0.8333, 1.0, 0.1194], ["N", 0.6667, 0.1667, 0.1194], ["N", 0.8333, 0.5, 0.1194], ["N", 0.0, 0.8333, 0.1194], ["N", 1.0, 0.3333, 0.1194], ["Ga", 0.1667, 0.6667, 0.1594], ["Ga", 0.3333, 1.0, 0.1594], ["Ga", 0.1667, 0.1667, 0.1594], ["Ga", 0.3333, 0.5, 0.1594], ["Ga", 0.5, 0.8333, 0.1594], ["Ga", 0.5, 0.3333, 0.1594], ["Ga", 0.6667, 0.6667, 0.1594], ["Ga", 0.8333, 1.0, 0.1594], ["Ga", 0.6667, 0.1667, 0.1594], ["Ga", 0.8333, 0.5, 0.1594], ["Ga", 0.0, 0.8333, 0.1594], ["Ga", 1.0, 0.3333, 0.1594], ["N", 0.0, 0.5, 0.1725], ["N", 0.1667, 0.8333, 0.1725], ["N", 0.0, 0.0, 0.1725], ["N", 0.1667, 0.3333, 0.1725], ["N", 0.3333, 0.6667, 0.1725], ["N", 0.3333, 0.1667, 0.1725], ["N", 0.5, 0.5, 0.1725], ["N", 0.6667, 0.8333, 0.1725], ["N", 0.5, 0.0, 0.1725], ["N", 0.6667, 0.3333, 0.1725], ["N", 0.8333, 0.6667, 0.1725], ["N", 0.8333, 0.1667, 0.1725], ["Ga", 0.0, 0.5, 0.2125], ["Ga", 0.1667, 0.8333, 0.2125], ["Ga", 0.0, 0.0, 0.2125], ["Ga", 0.1667, 0.3333, 0.2125], ["Ga", 0.3333, 0.6667, 0.2125], ["Ga", 0.3333, 0.1667, 0.2125], ["Ga", 0.5, 0.5, 0.2125], ["Ga", 0.6667, 0.8333, 0.2125], ["Ga", 0.5, 0.0, 0.2125], ["Ga", 0.6667, 0.3333, 0.2125], ["Ga", 0.8333, 0.6667, 0.2125], ["Ga", 0.8333, 0.1667, 0.2125], ["N", 0.1667, 0.6667, 0.2256], ["N", 0.3333, 1.0, 0.2256], ["N", 0.1667, 0.1667, 0.2256], ["N", 0.3333, 0.5, 0.2256], ["N", 0.5, 0.8333, 0.2256], ["N", 0.5, 0.3333, 0.2256], ["N", 0.6667, 0.6667, 0.2256], ["N", 0.8333, 1.0, 0.2256], ["N", 0.6667, 0.1667, 0.2256], ["N", 0.8333, 0.5, 0.2256], ["N", 0.0, 0.8333, 0.2256], ["N", 1.0, 0.3333, 0.2256], ["H", 0.3333, 1.0, 0.2465], ["H", 0.1667, 0.1667, 0.2465], ["H", 0.3333, 0.5, 0.2465], ["H", 0.5, 0.8333, 0.2465], ["H", 0.6667, 0.6667, 0.2465], ["H", 0.6667, 0.1667, 0.2465], ["H", 0.8333, 0.5, 0.2465], ["H", 0.0, 0.8333, 0.2465], ["H", 1.0, 0.3333, 0.2465], ["O", 0.5201, 0.9856, 0.9614], ["O", 0.7293, 0.5669, 0.9074], ["O", 0.3001, 0.6405, 0.7579], ["Nb", 0.0003, 0.8146, 0.6761], ["Sn", 0.6732, 0.1769, 0.6323], ["Sn", 0.1658, 0.6544, 0.6321], ["O", 0.1728, 0.9905, 0.6572], ["O", 0.314, 0.2703, 0.8584], ["Nb", 0.3912, 0.2089, 0.9256], ["Nb", 0.2554, 0.7885, 0.7688], ["Sn", 0.7855, 0.4413, 0.6858], ["O", 0.2253, 0.4304, 0.7146], ["O", 0.3671, 0.1687, 0.9623], ["O", 0.9498, 0.4358, 0.7061], ["O", 0.2108, 0.5634, 0.6632], ["O", 0.0634, 0.8984, 0.7116], ["O", 0.3645, 0.7996, 0.911], ["O", 0.801, 0.6491, 0.6111], ["O", 0.4457, 0.3955, 0.9097], ["Nb", 0.4012, 0.6736, 0.828], ["Nb", 0.3795, 0.5865, 0.7296], ["O", 0.9646, 0.5787, 0.9066], ["O", 0.3315, 0.6777, 0.612], ["Nb", 0.7009, 0.7021, 0.6339], ["Nb", 0.7067, 0.8619, 0.8453], ["Nb", 0.1521, 0.1915, 0.6359], ["O", 0.7936, 0.3022, 0.6619], ["O", 0.3638, 0.6772, 0.961], ["O", 0.5415, 0.6243, 0.7012], ["O", 0.0141, 0.0217, 0.9617], ["O", 0.655, 0.8225, 0.9628], ["O", 0.8318, 0.6175, 0.7549], ["Nb", 0.9752, 0.6724, 0.9423], ["Sn", 0.0847, 0.4001, 0.6853], ["Nb", 0.5251, 0.8199, 0.9385], ["O", 0.337, 0.2981, 0.6548], ["O", 0.8611, 0.6448, 0.6956], ["O", 0.6447, 0.4672, 0.8615], ["Nb", 0.4587, 0.7547, 0.6699], ["O", 0.4452, 0.4702, 0.9629], ["Nb", 0.1091, 0.6967, 0.8301], ["O", 0.3081, 0.7638, 0.8084], ["O", 0.958, 0.0882, 0.9016], ["O", 0.5163, 0.4851, 0.6111], ["O", 0.091, 0.7036, 0.7426], ["O", 0.5824, 0.7485, 0.8145], ["O", 0.3264, 0.161, 0.6128], ["O", 0.643, 0.9847, 0.9187], ["O", 0.2214, 0.6495, 0.8555], ["O", 0.674, 0.2933, 0.9633], ["O", 0.225, 0.5029, 0.9094], ["Nb", 0.9751, 0.8129, 0.7457], ["O", 0.3408, 0.8447, 0.6558], ["O", 0.8395, 0.2492, 0.915], ["O", 0.4913, 0.1611, 0.6527], ["O", 0.6349, 0.3141, 0.6108], ["O", 0.8721, 0.9047, 0.8272], ["O", 0.0606, 0.2345, 0.6644], ["O", 0.9774, 0.8391, 0.9193], ["Nb", 0.6844, 0.1559, 0.9401], ["O", 0.2127, 0.2498, 0.9321], ["O", 0.9438, 0.9292, 0.7696], ["O", 0.5136, 0.5537, 0.75], ["O", 0.0564, 0.2939, 0.8615], ["O", 0.8106, 0.1511, 0.9649], ["Nb", 0.0544, 0.0249, 0.9249], ["O", 0.0048, 0.5154, 0.6116], ["O", 0.503, 0.6702, 0.9125], ["O", 0.7968, 0.7872, 0.7288], ["Sn", 0.0465, 0.9601, 0.8048], ["O", 0.8136, 0.1586, 0.6119], ["O", 0.1353, 0.8854, 0.7761], ["O", 0.3962, 0.9318, 0.7557], ["O", 0.8287, 0.6585, 0.963], ["O", 0.2355, 0.0555, 0.9106], ["Nb", 0.5025, 0.3484, 0.6363], ["O", 0.1256, 0.8706, 0.8304], ["O", 0.8511, 0.8206, 0.6581], ["O", 0.9857, 0.5318, 0.962], ["O", 0.4982, 0.8087, 0.8572], ["O", 0.5443, 0.1913, 0.917], ["O", 0.16, 0.3968, 0.9668], ["O", 0.6517, 0.4738, 0.6582], ["O", 0.0506, 0.701, 0.6587], ["Nb", 0.5791, 0.5452, 0.8871], ["O", 0.7643, 0.0476, 0.8596], ["O", 0.8273, 0.3377, 0.8696], ["O", 0.6058, 0.92, 0.6676], ["O", 0.4987, 0.0193, 0.6125], ["Nb", 0.3274, 0.992, 0.6388], ["O", 0.6887, 0.8212, 0.6101], ["O", 0.1334, 0.1609, 0.8134], ["Nb", 0.8269, 0.498, 0.8791], ["Nb", 0.3391, 0.6605, 0.8883], ["O", 0.6537, 0.4229, 0.7157], ["O", 0.1333, 0.8136, 0.9606], ["Nb", 0.2085, 0.3083, 0.8389], ["O", 0.3962, 0.7352, 0.7075], ["O", 0.1834, 0.3272, 0.6113], ["O", 0.0314, 0.0413, 0.6133], ["O", 0.9421, 0.6139, 0.851], ["O", 0.4122, 0.5586, 0.8634], ["O", 0.2946, 0.4823, 0.8172], ["O", 0.2016, 0.8472, 0.6115], ["Nb", 0.889, 0.1943, 0.8822], ["Nb", 0.6636, 0.5976, 0.7248], ["O", 0.5217, 0.6494, 0.6502], ["Sn", 0.9359, 0.5054, 0.7558], ["Nb", 0.2922, 0.4385, 0.9405], ["O", 0.7033, 0.7456, 0.8712], ["O", 0.0403, 0.6097, 0.7972]]}, "definitions": "The barrier for holes is the channel's valence edge less the insulator's, and that for electrons is the insulator's conduction edge less the channel's. By our own rule, the glass's valence edge passes over one filled level for every 20 anions, which in oxides usually puts it 0.2 to 0.7 eV under the highest, and with nitrogen can put it further. Its conduction edge passes over up to as many empty levels that are spread over fewer than ten atoms.", "run_times": ["r²SCAN and HSE06 on the channel's crystal (4 atoms): 11 s on 16 vCPUs (Intel Xeon).", "melt, quench and vibrations of the glass with PET-MAD, 6 runs (102 atoms): 1,233 to 1,827 s each on 4 vCPUs (AMD EPYC, Intel Xeon).", "r²SCAN relaxation of the glass in the DFT code, 6 runs (102 atoms): 348 to 1,288 s each on 16 vCPUs (Intel Xeon).", "levels of the glass in the DFT code, once with HSE06 and twice with dielectric-dependent PBE0, 6 runs (102 atoms): 369 to 899 s each on 16 vCPUs (Intel Xeon).", "melt and quench of the insulator on the channel with PET-MAD, 10 runs (279 atoms): 1,299 to 2,410 s each on 16 vCPUs (AMD EPYC).", "r²SCAN relaxation of the stack in the DFT code, 10 runs (369 atoms): 455 to 1,884 s each on 16 vCPUs (Intel Xeon)."]}